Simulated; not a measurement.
{"formula": "SiI2Br", "space_group": "C2/m", "property": "spin–orbit splittings at the band edges", "method": {"name": "r²SCAN with spin–orbit coupling", "program": "dft", "known_error": "In our tests on 11 semiconductors with no atom heavier than tellurium, r²SCAN's split-off energies were typically 5% under the measured ones (in Carrier and Wei, arXiv:cond-mat/0403409), while its gaps are usually too narrow, and its spin splittings have had only one test against measurement (Sakano et al., arXiv:1205.3005)."}, "notes": ["The bands, and so the gap, were made self-consistent with spin–orbit coupling, with no atom moved.", "The crystal has an inversion, which with time reversal keeps every level twofold, so no band's spins are split.", "Coordinates of k are in the reciprocal axes of the conventional cell.", "The remaining notes are on the crystal's structure and ground state.", "In a crystal of molecules, the gap in r²SCAN+rVV10 was typically 35 to 45% narrower than by G₀W₀ in our tests.", "With spin–orbit coupling a gap in r²SCAN+rVV10 is usually too narrow, so it needn't be nearer the real one than the gap without."], "structure": {"cell": {"a": 6.836, "b": 12.452, "c": 7.51, "beta": 103.66}, "sites": [["Si", "4i", 0.0462, 0, 0.1598], ["I", "8j", 0.2445, 0.1612, 0.2588], ["Br", "4i", 0.2344, 0, 0.7413]], "relaxed_in": "r²SCAN+rVV10", "starting_structure": "a calculated one, made by putting other elements into a structure from the Materials Project or the Crystallography Open Database and relaxing it with the learned potential PET-OMat"}, "values": {"r²SCAN_gap_without_the_coupling_eV": 3.37, "r²SCAN_gap_with_the_coupling_eV": 3.14, "valence_top_at": "near k = (0.11, 0.99, −0.07)", "conduction_bottom_at": "near k = (0.65, 0.02, −0.06)", "valence_spin_splitting_meV": 0, "valence_spin_splitting_coefficient_α_eV_Å": 0, "conduction_spin_splitting_meV": 0, "conduction_spin_splitting_coefficient_α_eV_Å": 0}, "ground_state": {"method": "r²SCAN+rVV10", "program": "dft", "energy_above_hull_meV_per_atom": 8, "magnetic_order": "none"}, "notes_on_the_results": {"notes": ["Without the coupling, neither edge is a threefold level that lies clear of the other bands, so no split-off energy is given."]}, "run_times": {"this_property": ["r²SCAN single point, 2 runs (8 atoms): 10 s (30 k-points) and 19 s (120 k-points) on 4 vCPUs (Intel Xeon).", "r²SCAN single point with band energies, 2 runs (8 atoms, 30 k-points): 22 s (bands at 41 k-points) and 60 s (bands at 79 k-points) on 4 vCPUs (Intel Xeon).", "r²SCAN+SOC single point with band energies (8 atoms, 30 k-points, with a search for the band edges over many further k-points): 14 s on 16 vCPUs (Intel Xeon).", "Together these used 11 vCPU-minutes."]}}